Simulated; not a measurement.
{"formula": "Zr8Co2C", "space_group": "C2/m", "property": "orbital make-up of the electronic states", "method": {"name": "r²SCAN, with Löwdin's projections of the states", "program": "our DFT code", "known_error": "In our tests on 61 crystals, our DFT code and VASP agreed within 0.05 eV on a centre and 1 point on a share nine times in ten, but another choice of orbitals often changes a share by 10 to 60% of itself, and typically moves a centre by 0.1 eV, or by 0.3 for an early metal's d and 0.7 for a metal's p."}, "notes": ["Our DFT code projects the states on free atoms' orbitals, made orthogonal by Löwdin's method, and our own script averages over energy, so counts and shares are approximate.", "A shell's centre is the mean energy of the middle 80% of its filled states, over all its element's atoms, and its marks are the means around their 10% and 90% points. Its count includes its share of the bonds, so a formally empty shell has one too.", "Energies are from the Fermi level, and states are counted down to −12 eV, or −17 for Zr 4d and C 2p. A shell may have gaps between its marks, so its centre is a mean and needn't be a level. Weight in a distant band can pull a mark far out, and the centre too.", "Densities of states are of both spins, and are converged to about 5%, except beside narrow peaks and in dips. Those at the Fermi level are averaged over about 0.1 eV, so beside a steep edge they take in its tail.", "The rest of the states lies in shells that aren't named, such as most elements' outer s, or in no orbital, as between the atoms. Most metals' empty p shells aren't projected on, so their neighbours' counts and shares take in part of that weight.", "The remaining notes are on the crystal's structure and ground state.", "r²SCAN puts the magnetic metals Cr, Fe and Co too low in energy beside many of their compounds, so one that has been made can seem unstable, most of all where that element is among its competing phases."], "values": {"filled_shells": {"Zr 4d": {"electrons_per_atom": 3.1, "centre_eV": -1.68, "lower_mark_eV": -3.5, "upper_mark_eV": -0.3}, "Co 3d": {"electrons_per_atom": 7.9, "centre_eV": -2.01, "lower_mark_eV": -2.8, "upper_mark_eV": -0.9}, "C 2p": {"electrons_per_atom": 3.3, "centre_eV": -3.05, "lower_mark_eV": -4.1, "upper_mark_eV": -1.5}}, "states_at_the_fermi_level_per_eV_per_atom": 0.93, "mean_states_per_eV_per_atom_in_ranges_from_the_fermi_level": {"−1.5 to 0 eV": 1.07, "−0.3 to 0 eV": 0.91, "0 to 0.3 eV": 1.0, "0 to 1.5 eV": 0.88}, "shares_at_the_fermi_level_percent": {"Zr 4d": 73, "Co 3d": 12, "C 2p": 1, "the rest": 15}, "states_at_the_fermi_level_per_eV_per_atom_of_its_element": {"Zr 4d": 0.93, "Co 3d": 0.6, "C 2p": 0.11}}, "structure": {"cell": {"a": 16.114, "b": 3.314, "c": 7.923, "beta": 95.34}, "sites": [["Zr", "4i", 0.0926, 0, 0.542], ["Zr", "4i", 0.1479, 0, 0.9854], ["Zr", "4i", 0.2874, 0, 0.6647], ["Zr", "4i", 0.4852, 0, 0.8028], ["Co", "4i", 0.3243, 0, 0.2563], ["C", "2a", 0, 0, 0]], "relaxed_in": "r²SCAN", "starting_structure": "a calculated one from the Alexandria database"}, "ground_state": {"method": "r²SCAN", "program": "our DFT code", "energy_above_hull_meV_per_atom": 50, "magnetic_order": "none"}, "notes_on_the_results": {"notes": ["Within 1.5 eV of the Fermi level the density of states, per eV and atom and averaged over about 0.1 eV, is highest (1.28) at −0.50 eV. Within 1.5 eV of the Fermi level it is lowest (0.64) at +0.55 eV."]}, "run_times": {"this_property": ["Our DFT code, r²SCAN single point with density of states (11 atoms, 605 k-points, 3,600-point k-mesh for the density of states): 93 s on 16 vCPUs (AMD EPYC)."]}}